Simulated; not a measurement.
{"formula": "Cr2MnRh6", "space_group": "C2/m", "property": "plasma frequency and Fermi velocity", "method": {"name": "r²SCAN", "program": "The DFT code and BoltzTraP2 26.3.1", "known_error": "In our tests on 28 metals, its plasma frequencies missed the measured ones by 13% in the median and were mostly too high, most of all in the magnets Fe and FeSn, at 1.7 and 2.6 times the measured."}, "notes": ["BoltzTraP2 interpolated the bands from 13125 irreducible k-points. The sums over the Fermi surface are at 300 K, without spin–orbit coupling. The plasma frequency is Drude's, unscreened. All electrons are taken to have one mean free path λ, which isn't calculated. Correlations that make electrons heavier are left out.", "These are the figures of the magnetic order that is given, and can change much with that order.", "The remaining notes are on the crystal's structure and ground state.", "r²SCAN puts the magnetic metals Cr, Fe and Co too low in energy beside many of their compounds, so one that has been made can seem unstable, most of all where that element is among its competing phases.", "r²SCAN can give a metal moments that are too large, or that the real one lacks, and can choose the wrong order."], "structure": {"cell": {"a": 8.373, "b": 3.82, "c": 8.01, "beta": 106.92}, "sites": [["Cr", "4i", 0.3256, 0, 0.7767], ["Mn", "2a", 0, 0, 0], ["Rh", "4i", 0.0026, 0, 0.3314], ["Rh", "4i", 0.3354, 0, 0.4476], ["Rh", "4i", 0.3367, 0, 0.1098]], "relaxed_in": "r²SCAN", "starting_structure": "a calculated one from the Alexandria database"}, "values": {"plasma_frequency_eV": 2.96, "rms_fermi_velocity_1e5_m_per_s": 2.34, "resistivity_times_mean_free_path_1e-16_ohm_m2": 14.6, "lowest_plasma_frequency_eV": 2.45, "highest_plasma_frequency_eV": 3.51, "resistivity_times_mean_free_path_along_best_axis_1e-16_ohm_m2": 10.5, "resistivity_times_mean_free_path_along_worst_axis_1e-16_ohm_m2": 21.1}, "ground_state": {"method": "r²SCAN", "program": "dft", "energy_above_hull_meV_per_atom": 31, "magnetic_order": "antiferromagnetic"}, "notes_on_the_results": {"notes": ["The plasma frequency is 3.51 eV along b, 2.83 at 19° from a and 2.45 at 19° from the normal to the ab plane, with a root mean square of 2.96. On their own k-mesh, these sums have 0.84 states per eV and atom at the Fermi level.", "The resistivity times λ is 10.5 × 10⁻¹⁶ Ω m² along b, 15.8 at 12° from [10−1] and 21.1 at 14° from [101], with a harmonic mean of 14.6."]}, "run_times": {"this_property": ["r²SCAN single point with band energies, 81 runs (18 atoms, 392 k-points, spin-polarised): from 29 s (bands at 88 k-points) to 3.1 min (bands at 298 k-points) on 16 vCPUs, summing to 96 min.", "BoltzTraP2, band interpolation and Boltzmann transport, 4 runs (18 atoms, 30 bands): from 7 s (88 irreducible k-points) to 23 s (1,739 irreducible k-points) on 4 vCPUs (AMD EPYC), summing to 44 s.", "BoltzTraP2, band interpolation and Boltzmann transport, 2 runs (18 atoms, 30 bands): 71 s (4,663 irreducible k-points) and 11 min (13,125 irreducible k-points) on 32 vCPUs.", "Together these used 32 vCPU-hours."]}}